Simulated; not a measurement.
{"formula": "CuTaVS4", "space_group": "Imma", "property": "relaxed structure and formation energy", "method": {"name": "r²SCAN", "program": "dft", "known_error": "On magnetic metals in our tests, it missed measured formation enthalpies by 0.08 eV per atom and volumes by 2% on average. Its competing phases and elements may have used any of our builds. Put on one zero, their energies agreed within 0.13 meV per atom in nine of ten, but about one magnetic run in fifty ended in another state."}, "notes": ["A learned potential took the relaxation's first steps, and DFT finished it. No distortion of lower symmetry was looked for, except any that an order of spins or orbitals brings, so the crystal may be unstable against one.", "The values with spin–orbit coupling rest on a further run, with no atom moved and the spins started along c. All the others leave it out.", "The hull is built from a list of measured and predicted phases of these elements, in the same method. Most of those were relaxed by a learned potential and then loosely by DFT, which in a few left the potential's cell as it was.", "In our tests the cohesive energies of 22 transition metals missed by 0.4 eV per atom on average, and a compound carries its elements' errors in proportion.", "The states at the Fermi level are averaged over about 0.1 eV.", "A label such as S1 counts that element's sites, in the structure's order.", "The formation energy is relative to fcc Cu, bcc Ta, bcc V and orthorhombic S₈.", "Our list of phases has no other structure of this formula, so none was compared.", "Without a U, r²SCAN can turn an insulating sulfide or selenide with moments into a metal, as r²SCAN did GaV₄S₈ in our tests, though most such metals had no gap in HSE06 either.", "r²SCAN can give a metal moments that are too large, or that the real one lacks, and can choose the wrong order."], "values": {"formation_energy_eV_per_atom": -1.053, "energy_above_hull_meV_per_atom": 24, "cohesive_energy_eV_per_atom": 5.1, "band_gap_eV": 0.0, "states_at_fermi_level_per_eV_per_atom": 0.33, "unenhanced_sommerfeld_coefficient_mJ_per_K2_per_mol_of_atoms": 0.78, "density_g_per_cm3": 5.62, "volume_Å3_per_atom": 17.89, "magnetic_order": "antiferromagnetic", "kind_of_order_is_decided_in_this_method": true, "net_moment_μB_per_formula_unit": 0.0, "formation_energy_with_spin_orbit_eV_per_atom": -1.051, "band_gap_with_spin_orbit_eV": 0.0, "states_at_fermi_level_with_spin_orbit_per_eV_per_atom": 0.33, "dimensions_of_bonding": 3, "is_polar": false, "nearest_neighbours_Å": {"Cu–S": 2.23, "Ta–S": 2.44, "V–S": 2.45}, "neighbours": {"Cu": "4 S (2 at 2.23 and 2 at 2.25 Å) [CuS₄ tetrahedron]", "Ta": "6 S (2 at 2.44 and 4 at 2.48 Å) [TaS₆ octahedron]", "V": "6 S (4 at 2.45 and 2 at 2.47 Å) [VS₆ octahedron, angles 86 to 94°]", "S1": "1 Cu at 2.25 Å, 1 V at 2.47 Å and 2 Ta at 2.48 Å", "S2": "1 Cu at 2.23 Å, 1 Ta at 2.44 Å and 2 V at 2.45 Å"}, "shortest_distances_of_other_pairs_Å": {"Ta–Ta": 3.51, "Ta–V": 3.54, "V–V": 3.57}, "lowest_mixture_of_other_formulas": [{"formula": "Ta4VS8", "space_group": "P6_3/mmc", "share_of_atoms": 0.387, "formation_energy_eV_per_atom": -1.327, "structure_is_by_analogy": true}, {"formula": "Cu3VS4", "space_group": "P-43m", "share_of_atoms": 0.381, "formation_energy_eV_per_atom": -0.718, "structure_is_from": "the Materials Project"}, {"formula": "V3S4", "space_group": "C2/m", "share_of_atoms": 0.125, "formation_energy_eV_per_atom": -1.304, "structure_is_from": "the Materials Project"}, {"formula": "Ta2VS6", "space_group": "C2/m", "share_of_atoms": 0.107, "formation_energy_eV_per_atom": -1.188, "structure_is_from": "Alexandria"}], "energy_above_that_mixture_meV_per_atom": 24}, "structure": {"cell": {"a": 7.016, "b": 7.148, "c": 9.987}, "sites": [["Cu", "4e", 0, 0.25, 0.622], ["Ta", "4c", 0.25, 0.25, 0.25], ["V", "4a", 0, 0, 0], ["S", "8h", 0, 0.0057, 0.2469], ["S", "8i", 0.2396, 0.25, 0.0056]], "relaxed_in": "r²SCAN", "before_relaxation": {"source": "a calculated one from the Alexandria database", "space_group": "Imma", "cell": {"a": 6.951, "b": 7.293, "c": 9.906}, "sites": [["Cu", "4e", 0, 0.25, 0.6258], ["Ta", "4c", 0.25, 0.25, 0.25], ["V", "4a", 0, 0, 0], ["S", "8h", 0, 0.0063, 0.2476], ["S", "8i", 0.2337, 0.25, 0.0015]]}}, "notes_on_the_results": {"notes": ["Through its 4 S, Cu shares corners with 6 Ta and 6 V. Through its 6 S, Ta shares edges with 2 Ta and 4 V, and corners with 6 Cu. Through its 6 S, V shares edges with 4 Ta and 2 V, and corners with 6 Cu."]}, "run_times": {"relaxation_and_ground_state": ["The learned potential PET-OMat, first guess at the structure, which DFT may not use (14 atoms): 8 s on 4 vCPUs (AMD EPYC).", "r²SCAN single point, 4 runs (14 atoms): from 16 s (5×5×5 k-mesh, light settings) to 27 s (5×5×5 k-mesh, spin-polarised, light settings) on 4 vCPUs, summing to 84 s.", "r²SCAN single point, 11 runs (spin-polarised): from 9 s (14 atoms, 5×5×5 k-mesh, light settings) to 44 s (28 atoms, 192 k-points) on 16 vCPUs (AMD EPYC), summing to 4.2 min.", "r²SCAN relaxation, 3 runs (spin-polarised): from 22 s (14 atoms, 180 k-points, 5 steps) to 50 s (28 atoms, 90 k-points, 6 steps) on 16 vCPUs (AMD EPYC), summing to 1.9 min.", "r²SCAN single point with band energies (28 atoms, 192 k-points, bands at 114 k-points, spin-polarised): 90 s on 16 vCPUs (AMD EPYC).", "r²SCAN single point with density of states (28 atoms, 32 k-points, 256-point k-mesh for the density of states, spin-polarised): 33 s on 16 vCPUs (AMD EPYC).", "r²SCAN+SOC single point with density of states (28 atoms, 32 k-points, 256-point k-mesh for the density of states): 1.7 min on 16 vCPUs (AMD EPYC).", "Together these used 2.7 vCPU-hours."]}}